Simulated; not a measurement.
{"formula": "AgCd2GaSe4", "space_group": "I-42m", "property": "spin–orbit splittings at the band edges", "method": {"name": "r²SCAN with spin–orbit coupling", "program": "dft", "known_error": "In our tests on 11 semiconductors with no atom heavier than tellurium, r²SCAN's split-off energies were typically 5% under the measured ones (in Carrier and Wei, arXiv:cond-mat/0403409), while its gaps are usually too narrow, and its spin splittings have had only one test against measurement (Sakano et al., arXiv:1205.3005)."}, "notes": ["The bands, and so the gap, were made self-consistent with spin–orbit coupling, with no atom moved.", "Coordinates of k are in the reciprocal axes of the conventional cell.", "The remaining notes are on the crystal's structure and ground state.", "r²SCAN+rVV10 puts Cu's and Ag's filled d levels too high, so such a compound's gap is typically 0.6 to 1.1 eV too narrow, and can close."], "structure": {"cell": {"a": 6.056, "c": 11.52}, "sites": [["Ag", "2a", 0, 0, 0], ["Cd", "4d", 0, 0.5, 0.25], ["Ga", "2b", 0, 0, 0.5], ["Se", "8i", 0.2333, 0.2333, 0.383]], "relaxed_in": "r²SCAN+rVV10", "starting_structure": "a calculated one from the Alexandria database"}, "values": {"r²SCAN_gap_without_the_coupling_eV": 0.92, "r²SCAN_gap_with_the_coupling_eV": 0.86, "valence_top_at": "near k = (0.03, 0, 0)", "conduction_bottom_at": "Γ", "valence_split_off_energy_eV": 0.27, "valence_spin_splitting_meV": 23, "valence_spin_splitting_coefficient_α_eV_Å": 0.34, "conduction_spin_splitting_meV": 0, "conduction_spin_splitting_coefficient_α_eV_Å": 0.05}, "measured": ["Measured on Cd2GaAgSe4 (Pmn21): band gap 1.7 eV (293 K, optical absorption edge).", "Measured on AgCd2GaSe4 (phase not stated): band gap 1.7 eV (293 K, approximate value).", "Measured on AgCd2GaSe4 (phase not stated): band gap 1.74 eV (77 K, approximate value)."], "ground_state": {"method": "r²SCAN+rVV10", "program": "dft", "energy_above_hull_meV_per_atom": 2, "magnetic_order": "none"}, "notes_on_the_results": {"notes": ["Without the coupling, the valence edge at Γ has three levels within 185 meV. With it, the second pair of levels there lies 139 meV lower than the first, and the third 367 meV lower. That fits one threefold level which the crystal field has split, with a split-off energy of 265 meV, though the levels' orbitals weren't examined.", "Without the coupling, the conduction edge isn't a threefold level that lies clear of the other bands, so it gets no split-off energy.", "Spins at the valence edge: the band's two branches lie 23 meV apart. The edge lies 0.032 Å⁻¹ from Γ, where time reversal makes them meet, and 5.1 meV higher than the band there. Near Γ they part by 2αk, with a linear coefficient α of 0.34 eV Å across [0 0 1] and next to nothing along it. The spins turn the opposite way to k as k goes round the point, in Dresselhaus's pattern. Their component along any one axis makes up at most 50% of their squared length, with each direction of k weighted by its splitting squared.", "Spins at the conduction edge: the band's two branches lie within 1 meV of each other. Near Γ they part by 2αk, with a linear coefficient α of 0.05 eV Å across [0 0 1] and next to nothing along it. The spins turn the opposite way to k as k goes round the point, in Dresselhaus's pattern. Their component along any one axis makes up at most 50% of their squared length, with each direction of k weighted by its splitting squared."]}, "run_times": {"this_property": ["r²SCAN single point, 2 runs (8 atoms): 8 s (75 k-points) and 13 s (200 k-points) on 4 vCPUs (AMD EPYC).", "r²SCAN single point with band energies, 2 runs (8 atoms, 5×5×5 k-mesh): 20 s (bands at 3 k-points) and 35 s (bands at 70 k-points) on 4 vCPUs.", "r²SCAN+SOC single point with band energies (8 atoms, 75 k-points, with a search for the band edges): 66 s on 16 vCPUs (AMD EPYC).", "Together these used 23 vCPU-minutes."]}}